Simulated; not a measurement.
{"formula": "In13Sn3", "space_group": "Amm2", "property": "relaxed structure and formation energy", "method": {"name": "r²SCAN", "program": "dft", "known_error": "On alloys and other crystals with few anions or none in our tests, it missed measured formation enthalpies by 0.05 eV per atom and volumes by 1.5% on average. Its competing phases and elements may have used any of our builds. Put on one zero, their energies agreed within 0.13 meV per atom in nine of ten, but about one magnetic run in fifty ended in another state."}, "notes": ["The hull is built from a list of measured and predicted phases of these elements, in the same method. Most of those were relaxed by a learned potential and then loosely by DFT, which in a few left the potential's cell as it was.", "The states at the Fermi level are averaged over about 0.1 eV.", "A label such as In1 counts that element's sites, in the structure's order.", "The formation energy is relative to tetragonal In and grey Sn.", "r²SCAN puts grey tin, the reference for Sn, about 0.1 eV per atom too far below white tin, the metal (against the real difference in Mehl et al., arXiv:2010.07168). So a metal's formation energy can be about 0.1 eV too high for each Sn atom, as our fit to measured intermetallics also finds, with a wide scatter. That changes its energy above the hull only where elemental Sn is a competing phase."], "caution": "Some of these results are doubtful; see the notes after them.", "values": {"formation_energy_eV_per_atom": 0.036, "energy_above_hull_meV_per_atom": 51, "cohesive_energy_eV_per_atom": 2.52, "band_gap_eV": 0.0, "states_at_fermi_level_per_eV_per_atom": 0.45, "unenhanced_sommerfeld_coefficient_mJ_per_K2_per_mol_of_atoms": 1.06, "density_g_per_cm3": 7.17, "volume_Å3_per_atom": 26.75, "magnetic_order": "none", "formation_energy_with_spin_orbit_eV_per_atom": 0.036, "band_gap_with_spin_orbit_eV": 0.0, "states_at_fermi_level_with_spin_orbit_per_eV_per_atom": 0.45, "dimensions_of_bonding": 3, "is_polar": true, "nearest_neighbours_Å": {"In–Sn": 3.12, "Sn–Sn": 3.13, "In–In": 3.15}, "neighbours": {"In1, In2 and In3": "8 In at 3.15 to 3.50 Å and 2 Sn at 3.12 to 3.26 Å", "In4": "9 In at 3.15 to 3.62 Å and 1 Sn at 3.28 Å", "In5 and In7": "8 In at 3.16 to 3.62 Å and 2 Sn at 3.19 to 3.50 Å", "In6": "3 Sn (1 at 3.14 and 2 at 3.64 Å) and 7 In at 3.16 to 3.28 Å", "Sn1": "2 Sn at 3.13 Å and 8 In (2 at 3.14, 2 at 3.28 and 4 at 3.50 Å)", "Sn2": "9 In at 3.12 to 3.64 Å and 1 Sn at 3.13 Å"}, "lowest_mixture_of_other_formulas": [{"formula": "In", "space_group": "Cmce", "share_of_atoms": 0.812, "formation_energy_eV_per_atom": -0.019, "lies_below_the_elements_reference": true, "structure_is_by_analogy": true}, {"formula": "Sn", "share_of_atoms": 0.188}], "energy_above_that_mixture_meV_per_atom": 51}, "structure": {"cell": {"a": 8.484, "b": 10.662, "c": 9.464}, "sites": [["In", "2a", 0, 0, 0.0396], ["In", "2a", 0, 0, 0.4994], ["In", "2b", 0.5, 0, 1], ["In", "4c", 0.2695, 0, 0.2711], ["In", "4d", 0, 0.2569, 0.2077], ["In", "4e", 0.5, 0.2591, 0.7072], ["In", "8f", 0.2513, 0.2503, 0.9583], ["Sn", "2b", 0.5, 0, 0.5493], ["Sn", "4c", 0.2306, 0, 0.7752]], "relaxed_in": "r²SCAN", "before_relaxation": {"source": "a calculated one from the Alexandria database", "space_group": "Amm2", "cell": {"a": 9.051, "b": 9.814, "c": 9.816}, "sites": [["In", "2a", 0, 0, 0], ["In", "2a", 0, 0, 0.4865], ["In", "2b", 0.5, 0, 0.9843], ["In", "4c", 0.2677, 0, 0.2468], ["In", "4d", 0, 0.244, 0.2436], ["In", "4e", 0.5, 0.2406, 0.7444], ["In", "8f", 0.251, 0.2494, 0.9933], ["Sn", "2b", 0.5, 0, 0.5097], ["Sn", "4c", 0.2349, 0, 0.7418]]}}, "notes_on_the_results": {"notes": ["DFT reaches this structure both by itself and after a learned potential has taken the relaxation's first steps. No distortion of lower symmetry was looked for, except any that an order of spins or orbitals brings, so the crystal may be unstable against one.", "The values with spin–orbit coupling rest on a further run, with no atom moved. All the others leave it out. The coupling's change in the states at the Fermi level is only rough, above all near a band's edge, since its tetrahedra aren't corrected for the bands' curvature.", "The crystal's relaxation moved far from the starting structure.", "Another structure of this formula, one from Alexandria in space group Amm2 too but with its atoms arranged differently, lies 12 meV per atom above the crystal.", "No moments survive from a start with parallel spins."]}, "run_times": {"relaxation_and_ground_state": ["The learned potential PET-MAD, first guess at the structure, which DFT may not use (16 atoms): 15 s on 4 vCPUs (AMD EPYC).", "r²SCAN single point, 3 runs (16 atoms): from 27 s (105 k-points, light settings) to 35 s (32 k-points, spin-polarised) on 4 vCPUs (AMD EPYC), summing to 94 s.", "r²SCAN single point, 2 runs (16 atoms): 15 s (105 k-points, spin-polarised, light settings) and 18 s (200 k-points) on 16 vCPUs (AMD EPYC).", "r²SCAN relaxation, 10 runs (16 atoms): from 9 s (32 k-points, 4 steps) to 78 s (108 k-points, 17 steps) on 16 vCPUs (AMD EPYC), summing to 6.6 min.", "r²SCAN single point with band energies (16 atoms, 108 k-points, bands at 118 k-points): 40 s on 16 vCPUs (AMD EPYC).", "r²SCAN single point with density of states (16 atoms, 48 k-points, 384-point k-mesh for the density of states): 23 s on 16 vCPUs (AMD EPYC).", "r²SCAN+SOC single point with density of states (16 atoms, 48 k-points, 384-point k-mesh for the density of states): 72 s on 16 vCPUs (AMD EPYC).", "Together these used 2.6 vCPU-hours."]}}